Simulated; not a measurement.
{"formula": "LiBaNpO5", "space_group": "C2/c", "property": "band gap", "method": {"name": "HSE06, without phonons or spin–orbit coupling, but for the values that name the coupling", "program": "dft", "known_error": "In our three tests on gaps that end in an empty f level, HSE06 without spin–orbit coupling lay 0 to 1.1 eV above the measured optical gap."}, "notes": ["The change that spin–orbit coupling makes to the gap is from HSE06 made self-consistent with it.", "Coordinates of k are in the reciprocal axes of the conventional cell."], "values": {"band_gap_eV": 3.04, "gap_type": "direct", "valence_top_at": "zone-boundary point k = (0, 1, 0)", "conduction_bottom_at": "zone-boundary point k = (0, 1, 0)", "least_direct_gap_eV": 3.04, "band_gap_with_spin_orbit_eV": 2.62, "least_direct_gap_with_spin_orbit_eV": 2.62}, "structure": {"cell": {"a": 7.135, "b": 9.743, "c": 8.055, "beta": 113.21}, "sites": [["Li", "4e", 0, 0.306, 0.25], ["Ba", "4e", 0, 0.6673, 0.25], ["Np", "4a", 0, 0, 0], ["O", "4e", 0, 0.9324, 0.25], ["O", "8f", 0.0866, 0.1881, 0.0878], ["O", "8f", 0.2165, 0.4447, 0.4136]], "relaxed_in": "r²SCAN", "starting_structure": "a calculated one from the Alexandria database"}, "ground_state": {"method": "r²SCAN", "program": "dft", "energy_above_hull_meV_per_atom": 49, "band_gap_eV": 1.27, "band_gap_with_spin_orbit_eV": 0.97, "magnetic_order": "none"}, "run_times": {"this_property": ["HSE06 single point with band energies, 2 runs (16 atoms): 36 s (18 k-points, bands at 1 k-point) and 7.5 min (63 k-points, bands at 6 k-points) on 16 vCPUs (Intel Xeon).", "HSE06+SOC single point with band energies (16 atoms, 18 k-points, bands at 1 k-point): 5.2 min on 16 vCPUs (Intel Xeon).", "Together these used 3.5 vCPU-hours."]}}